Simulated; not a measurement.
{"formula": "Sc3InS", "space_group": "Pnma", "property": "surface energy and work function", "of": {"face": "(0 0 1)", "terminations": ["half a plane of In, with Sc at 0.80 Å beneath it as cut", "half a plane of In, with Sc at 0.63 Å beneath it as cut"]}, "method": {"name": "r²SCAN on a slab", "program": "dft", "known_error": "In our r²SCAN tests on four faces of Fe and Ni, work functions were 0.25 to 1.0 eV too low, and Fe's mean surface energy matched measurement; other magnets' are untested."}, "notes": ["The slab was started in the crystal's magnetic order, and no other was tried at the face.", "The surface stress is rough: in our test on one face of a metal, it went from 0.8 to 1.9 N/m with the mesh and the thickness.", "The cut leaves half of one plane on each side, and a face that ends in a whole plane can have very different values.", "The cut breaks 19.5 Sc–Sc (3.33 to 3.60 Å), 17.9 Sc–In (3.03 to 3.39 Å) and 3.3 Sc–S (2.50 Å) bonds per nm², for the two new faces together.", "The slab's two sides differ, so its energy and stress are their means, and any pair of numbers is in the order of the terminations.", "The slab is bare and stoichiometric. A learned potential (PET-OMat) chose its cut and starting positions, from which r²SCAN relaxed it, with its middle held. A reconstruction may have been missed, and no other thickness was tried."], "caution": "The crystal's structure or ground state is in some doubt; see the notes after the results.", "values": {"mean_surface_energy_J_per_m2": 1.37, "work_function_eV": [3.53, 3.43], "mean_tensile_surface_stress_averaged_over_directions_N_per_m": 1.1, "outer_atoms_move_out_from_slab_middle_A": [{"In": -0.04}, {"In": -0.1}]}, "structure": {"cell": {"a": 8.398, "b": 3.658, "c": 13.86}, "sites": [["Sc", "4c", 0.034, 0.25, 0.1126], ["Sc", "4c", 0.1651, 0.25, 0.5054], ["Sc", "4c", 0.2938, 0.25, 0.7839], ["In", "4c", 0.4257, 0.25, 0.1705], ["S", "4c", 0.156, 0.25, 0.9437]], "relaxed_in": "r²SCAN", "starting_structure": "a calculated one from the Alexandria database", "slab": {"atoms": 40, "thickness_A": 13.9, "surface_cell": {"a": 3.66, "b": 16.8, "gamma": 90.0}}}, "ground_state": {"method": "r²SCAN", "program": "dft", "energy_above_hull_meV_per_atom": 7, "magnetic_order": "antiferromagnetic", "kind_of_order_is_decided_in_this_method": false}, "notes_on_the_results": {"notes": ["Another cut of this face gives 1.29 J/m², as the mean of its two sides.", "The remaining notes are on the crystal's structure and ground state.", "The magnetic order is undecided, since the lowest states are too close to rank with confidence. Only some starts reach its moments, and DFT often gives such a metal moments that the real one lacks, so this one's may not be real."]}, "run_times": {"this_property": ["The learned potential PET-OMat, first guess at the structure, which DFT may not use (20 atoms): 7 s on 4 vCPUs (Intel Xeon).", "The learned potential PET-OMat, screening and relaxations of candidate slabs, 4 runs: from 40 s (at most 96 atoms, 1 face) to 2.7 min (at most 96 atoms, 13 faces) on 16 vCPUs (AMD EPYC), summing to 6.5 min.", "r²SCAN relaxation in a fixed cell, 4 runs (spin-polarised, cell with vacuum): from 2.7 min (20 atoms, 50 k-points, 4 steps) to 9.5 min (40 atoms, 30 k-points, 7 steps) on 16 vCPUs, summing to 24 min.", "r²SCAN single point, 8 runs (spin-polarised): from 1.9 min (20 atoms, 105 k-points, cell with vacuum) to 9.9 min (40 atoms, 300 k-points) on 16 vCPUs, summing to 45 min.", "Together these used 20 vCPU-hours.", "These runs were for 4 cuts of its faces together."]}}